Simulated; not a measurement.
{"formula": "Ti5WFe4", "space_group": "P4/mmm", "property": "relaxed structure and formation energy", "method": {"name": "r²SCAN", "program": "dft", "known_error": "On alloys and other crystals with few anions or none in our tests, it missed measured formation enthalpies by 0.05 eV per atom and volumes by 1.5% on average. Its competing phases and elements may have used any of our builds. Put on one zero, their energies agreed within 0.13 meV per atom in nine of ten, but about one magnetic run in fifty ended in another state."}, "notes": ["A learned potential took the relaxation's first steps, and DFT finished it. No distortion of lower symmetry was looked for, except any that an order of spins or orbitals brings, so the crystal may be unstable against one.", "The values with spin–orbit coupling rest on a further run, with no atom moved. All the others leave it out.", "The hull is built from a list of measured and predicted phases of these elements, in the same method. Most of those were relaxed by a learned potential and then loosely by DFT, which in a few left the potential's cell as it was.", "In our tests the cohesive energies of 22 transition metals missed by 0.4 eV per atom on average, and a compound carries its elements' errors in proportion.", "The states at the Fermi level are averaged over about 0.1 eV.", "A label such as Ti1 counts that element's sites, in the structure's order.", "The formation energy is relative to ω-Ti (lower in r²SCAN than its usual form), bcc W and ferromagnetic bcc Fe.", "Our list of phases has no other structure of this formula, so none was compared.", "r²SCAN puts the magnetic metals Cr, Fe and Co too low in energy beside many of their compounds, so one that has been made can seem unstable, most of all where that element is among its competing phases. In our tests, the formation energies of CoSb, Co₂P, Zr₂Co, HfCo₂, FeGe, FeSi and Cr₃Si lay about 0.1 to 0.2 eV per atom above measured ones, but those of Pt's alloys with Cr or Fe (CrPt₃, FePt, FePt₃ and Fe₃Pt) lay about as far below."], "structure": {"cell": {"a": 2.965, "c": 15.21}, "sites": [["Ti", "1a", 0, 0, 0], ["Ti", "2g", 0, 0, 0.1927], ["Ti", "2g", 0, 0, 0.3855], ["W", "1d", 0.5, 0.5, 0.5], ["Fe", "2h", 0.5, 0.5, 0.096], ["Fe", "2h", 0.5, 0.5, 0.288]], "relaxed_in": "r²SCAN", "before_relaxation": {"source": "a calculated one from the Alexandria database", "space_group": "P4/mmm", "cell": {"a": 2.984, "c": 15.25}, "sites": [["Ti", "1a", 0, 0, 0], ["Ti", "2g", 0, 0, 0.1934], ["Ti", "2g", 0, 0, 0.3867], ["W", "1d", 0.5, 0.5, 0.5], ["Fe", "2h", 0.5, 0.5, 0.0961], ["Fe", "2h", 0.5, 0.5, 0.2883]]}}, "values": {"formation_energy_eV_per_atom": -0.139, "energy_above_hull_meV_per_atom": 55, "cohesive_energy_eV_per_atom": 5.14, "band_gap_eV": 0.0, "states_at_fermi_level_per_eV_per_atom": 0.43, "unenhanced_sommerfeld_coefficient_mJ_per_K2_per_mol_of_atoms": 1.0, "density_g_per_cm3": 8.03, "volume_Å3_per_atom": 13.37, "magnetic_order": "none", "formation_energy_with_spin_orbit_eV_per_atom": -0.138, "band_gap_with_spin_orbit_eV": 0.0, "states_at_fermi_level_with_spin_orbit_per_eV_per_atom": 0.42, "dimensions_of_bonding": 3, "is_polar": false, "nearest_neighbours_Å": {"Ti–Fe": 2.55, "Ti–W": 2.73}, "neighbours": {"Ti1": "8 Fe at 2.55 Å and 6 Ti (2 at 2.93 and 4 at 2.97 Å)", "Ti2": "8 Fe (4 at 2.55 and 4 at 2.56 Å) and 6 Ti (2 at 2.93 and 4 at 2.97 Å)", "Ti3": "4 Fe at 2.57 Å, 4 W at 2.73 Å and 6 Ti (1 at 2.93, 4 at 2.97 and 1 at 3.48 Å)", "W": "8 Ti at 2.73 Å, 4 W at 2.97 Å and 2 Fe at 3.22 Å", "Fe1": "8 Ti (4 at 2.55 and 4 at 2.56 Å) and 6 Fe (2 at 2.92 and 4 at 2.97 Å)", "Fe2": "8 Ti (4 at 2.55 and 4 at 2.57 Å), 5 Fe (1 at 2.92 and 4 at 2.97 Å) and 1 W at 3.22 Å"}, "lowest_mixture_of_other_formulas": [{"formula": "TiFe", "space_group": "Pm-3m", "share_of_atoms": 0.8, "formation_energy_eV_per_atom": -0.228, "structure_is_from": "the Materials Project"}, {"formula": "TiW4", "space_group": "R-3m", "share_of_atoms": 0.125, "formation_energy_eV_per_atom": -0.085, "structure_is_from": "our own calculations"}, {"formula": "Ti", "share_of_atoms": 0.075}], "energy_above_that_mixture_meV_per_atom": 55}, "notes_on_the_results": {"notes": ["No lower state came from starting with parallel or opposed spins. The first, coarse run had moments, which died in the relaxation."]}, "run_times": {"relaxation_and_ground_state": ["The learned potential PET-OMat, first guess at the structure, which DFT may not use (10 atoms): 9 s on 4 vCPUs (AMD EPYC).", "r²SCAN single point, 17 runs (10 atoms): from 12 s (400 k-points, light settings) to 60 s (507 k-points, spin-polarised, light settings) on 4 vCPUs (AMD EPYC), summing to 8.2 min.", "r²SCAN single point, 14 runs (spin-polarised): from 16 s (20 atoms, 196 k-points, light settings) to 41 s (20 atoms, 200 k-points, light settings) on 16 vCPUs (AMD EPYC), summing to 5.7 min.", "r²SCAN relaxation, 9 runs (spin-polarised): from 16 s (10 atoms, 324 k-points, 5 steps) to 56 s (20 atoms, 144 k-points, 7 steps) on 16 vCPUs (AMD EPYC), summing to 5.5 min.", "r²SCAN single point, 3 runs (10 atoms, spin-polarised, light settings): from 57 s (324 k-points) to 86 s (392 k-points) on 4 vCPUs (AMD EPYC), summing to 3.6 min.", "r²SCAN single point with band energies (10 atoms, 507 k-points, bands at 169 k-points): 10 s on 16 vCPUs (AMD EPYC).", "r²SCAN single point with density of states (10 atoms, 162 k-points, 1,296-point k-mesh for the density of states): 19 s on 4 vCPUs (AMD EPYC).", "r²SCAN+SOC single point with density of states (10 atoms, 162 k-points, 1,296-point k-mesh for the density of states): 19 s on 16 vCPUs (AMD EPYC).", "Together these used 3.9 vCPU-hours."]}}